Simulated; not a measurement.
{"formula": "AgSn5", "space_group": "Cmmm", "property": "optical response and colour of a metal", "method": {"name": "r²SCAN", "program": "dft", "known_error": "In our tests on 21 metals, its reflectance near 633 nm missed the measured one by 4 percentage points in the median, but by 19 to 28 in copper, TiN and AuAl₂, and in an earlier test by 38 in VN."}, "notes": ["The spectrum is that of independent particles, without local fields or spin–orbit coupling. The free electrons' damping isn't calculated, but taken as 0.1 eV. The transitions between bands are smeared by 0.1 eV, and their lifetimes, which would smooth peaks and dips, are left out.", "A reflectance is a flat surface's at normal incidence, and the colour is that of its mirror reflection in daylight. They and ε are means over polarisations. The film is free-standing and has that mean ε, and the sunlight is AM1.5G. The sphere is far smaller than the wavelength, and a value for a range is a mean over photon energy.", "The lowest plasmon is taken as the first energy at which ε₁ rises through zero with an ε₂ under 2, or under 5 if that zero is sharp. The strongest peak of energy loss can lie far higher. Over 8 eV ε₁ often grazes zero, so the plasmon can be many eV wide, and another zero could have counted. Its energy hasn't been tested against measurement.", "The remaining notes are on the crystal's structure and ground state.", "r²SCAN puts grey tin, the reference for Sn, about 0.1 eV per atom too far below white tin, the metal (against the real difference in Mehl et al., arXiv:2010.07168). So a metal's formation energy can be about 0.1 eV too high for each Sn atom, as our fit to measured intermetallics also finds, with a wide scatter. That changes its energy above the hull only where elemental Sn is a competing phase."], "structure": {"cell": {"a": 3.202, "b": 17.732, "c": 5.546}, "sites": [["Ag", "2a", 0, 0, 0], ["Sn", "2c", 0.5, 0, 0.5], ["Sn", "4i", 0, 0.3597, 0], ["Sn", "4j", 0, 0.1707, 0.5]], "relaxed_in": "r²SCAN", "starting_structure": "a calculated one from the Alexandria database"}, "values": {"unscreened_plasma_energy_of_free_electrons_eV": 8.02, "least_unscreened_plasma_energy_over_polarisations_eV": 5.55, "polarisation_of_plasmon_and_onset": "along a", "lowest_plasmon_eV": 12.8, "interband_onset_eV": null, "reflectance_percent": {"450 nm": 84, "550 nm": 82, "633 nm": 82, "650 nm": 81}, "permittivity_at_633_nm": {"ε1": -32, "ε2": 26}, "interband_ε2": {"0.5 eV": 121, "0.75 eV": 105, "1 eV": 73, "1.25 eV": 44, "1.5 eV": 30, "2 eV": 23, "3 eV": 7.6, "5 eV": 2.8}, "plasmonic_quality_−ε1/ε2_at_633_nm": 1.3, "colour_CIELAB": {"L*": 93, "a*": 0, "b*": -1, "C*": 1}, "sunlight_absorbed_by_an_opaque_piece_percent": 16, "daylight_through_a_10_nm_film_percent": 13, "width_of_hyperbolic_range_eV": 0.0, "absorption_of_a_small_sphere_in_water_um2_per_um3": {"400 to 700 nm": 5.9, "700 to 1350 nm": 1.6}, "mean_interband_ε2_from_800_to_2500_nm": 72}, "ground_state": {"method": "r²SCAN", "program": "dft", "energy_above_hull_meV_per_atom": 234, "magnetic_order": "none"}, "notes_on_the_results": {"notes": ["The free electrons' plasma energy is 8.02 eV (9.5 along a, 5.6 along b and 8.5 along c). The plasmon is given for light polarised along a, where the crystal conducts best. With the transitions between bands, the lowest plasmon lies at 12.80 eV, where that polarisation's ε₁ rises through zero and ε₂, with the free electrons' part, is 0.24.", "For light polarised along a, the ε₂ of the transitions between bands is already over 1 at 0.3 eV, the lowest energy that is looked at, so no onset is given. A clear window, in which it stays under 1 just above the plasmon, is looked for only where the plasmon lies under 5 eV.", "At 633 nm, by axis, ε is −43 + 17i along a, −18 + 32i along b and −36 + 28i along c. Depending on the polarisation, it reflects 90% along a, 72% along b and 83% along c, a contrast of 18 points.", "The absorption of a small sphere of it in water has no strong, clear peak between 0.5 and 5 eV, but rises to 93 μm² per μm³ by 5 eV. The sphere's plasmon needs ε₁ near −3.5 and a small ε₂."]}, "run_times": {"this_property": ["r²SCAN single point with independent-particle optics (6 atoms, 360 k-points, 180-point k-mesh for the optics, 91 bands, k·p interpolation between the k-points): 66 s on 4 vCPUs (Intel Xeon)."]}}